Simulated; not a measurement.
{"material": "amorphous Si₀.₇Zr₀.₃O₂ on 4H-SiC", "family": "amorphous insulators on GaN and silicon carbide", "design": {"channel": "4H-SiC", "host": "Si", "guest": "Zr", "share": 0.3, "nitrogen": 0}, "what": "one periodic stack of amorphous Si₀.₇Zr₀.₃O₂ and 4H-SiC(0001), with two interfaces", "formula": "Zr10C120H24O80Si144", "method": "Quenched from the melt with the learned potential PET-MAD, and partly relaxed in r²SCAN with the channel's inner planes held. The barriers use this stack's line-up, HSE06 edges for the channel, and dielectric-dependent PBE0 edges for the vibrating glass. The channel is two mirrored halves, whose backs are capped with hydrogen and face each other across a gap.", "check_against_measurements": {"summary": "Barriers for holes were compared with 18 photoemission values from three groups, mostly of simple oxides on GaN. A change of insulator within one group's values was 0.63 eV off, against 1.03 eV for predicting no change, but among the metal oxides alone it was hardly better than predicting no change. Barriers for electrons failed the same check (1.6 eV off, no better than no change), and oxynitrides, the interface's own dipole and the other properties are unchecked.", "properties": {"barrier for holes": {"bar": "missed, with an error in a change of 0.63 eV, where 0.5 was allowed and predicting no change gives 1.03", "least_change_taken_as_resolved": "0.65 eV"}}, "failed": {"barrier for electrons": "an error in a change of 1.63 eV, against a bar of 0.50 and 1.60 for predicting no change"}}, "known_limit": "Against 12 measured cases on GaN and SiC, ten of this method's conduction edges were within about 0.8 eV, as often high as low. MgO's was about 3 eV too low, and that of an oxide of Al and Ti 1.5 eV too high. So a change in the barrier for electrons between insulators was no better than predicting none.", "caveats": ["By our own rule, a cell is partly crystallised if its cations' strongest Bragg peak is over half a perfect crystal's. Glassy ones have 0.15 to 0.4 of it, and some lie between.", "The hybrid's gaps of these glasses can miss those of real films by about 2 eV either way. Silica's is 9.9 eV against a measured 8.9 (Afanas'ev and Stesmans, 2000), and MgO's barriers on GaN are 2.3 eV for holes and 0.1 for electrons, against a measured 1.2 and 2.8 (Supardan and colleagues, 2019)."], "against_photoemission": "This very pair wasn't compared. In the check's SiO₂ on 4H-SiC, the insulator's conduction edge over the channel's valence edge is 0.13 eV above one group's measured value, and the barrier for holes is 0.88 eV above one group's measured value. This design may miss by another amount.", "quench_ps": 13.8, "partly_crystallised": false, "strongest_bragg_peak_of_the_cations": 0.213, "barriers_ev": {"electrons": 2.064, "holes": 2.995}, "r2scan_gap_at_one_k_point_ev": 0.928, "largest_force_left_ev_angstrom": 0.113, "structure_from_learned_potential": {"lattice_angstrom": [[9.228, 5.328, 0.0], [-9.228, 5.328, 0.0], [0.0, 0.0, 45.222]], "sites_fractional": [["Si", 0.0071, 0.5043, 0.6041], ["Si", 0.1688, 0.8345, 0.6074], ["Si", 0.0004, 0.0138, 0.6093], ["Si", 0.1728, 0.3416, 0.6054], ["Si", 0.3382, 0.6724, 0.6016], ["Si", 0.3349, 0.1731, 0.6071], ["Si", 0.5034, 0.5046, 0.6058], ["Si", 0.6631, 0.8337, 0.6052], ["Si", 0.4998, 0.003, 0.6034], ["Si", 0.6677, 0.3338, 0.6059], ["Si", 0.8335, 0.6749, 0.6069], ["Si", 0.8311, 0.1669, 0.6053], ["C", 0.1688, 0.6716, 0.5903], ["C", 0.332, 0.0036, 0.5929], ["C", 0.1681, 0.1724, 0.5931], ["C", 0.337, 0.503, 0.5905], ["C", 0.5021, 0.8386, 0.5902], ["C", 0.5032, 0.3368, 0.5924], ["C", 0.6679, 0.6697, 0.5917], ["C", 0.832, 0.0016, 0.5928], ["C", 0.6687, 0.1702, 0.5907], ["C", 0.8361, 0.505, 0.5943], ["C", 0.0026, 0.8422, 0.595], ["C", 0.0006, 0.3325, 0.5922], ["Si", 0.1667, 0.6679, 0.5495], ["Si", 0.3324, 0.0005, 0.5506], ["Si", 0.1666, 0.1674, 0.5508], ["Si", 0.3338, 0.4996, 0.5495], ["Si", 0.5006, 0.8344, 0.5492], ["Si", 0.5004, 0.3337, 0.5505], ["Si", 0.6669, 0.667, 0.5502], ["Si", 0.8334, 0.0002, 0.5506], ["Si", 0.6672, 0.1673, 0.5496], ["Si", 0.8335, 0.5011, 0.5509], ["Si", 0.0005, 0.8356, 0.5516], ["Si", 0.0, 0.3325, 0.5501], ["C", 0.1667, 0.5, 0.5365], ["C", 0.3333, 0.8333, 0.5365], ["C", 0.1667, 1.0, 0.5365], ["C", 0.3333, 0.3333, 0.5365], ["C", 0.5, 0.6667, 0.5365], ["C", 0.5, 0.1667, 0.5365], ["C", 0.6667, 0.5, 0.5365], ["C", 0.8333, 0.8333, 0.5365], ["C", 0.6667, 1.0, 0.5365], ["C", 0.8333, 0.3333, 0.5365], ["C", 0.0, 0.6667, 0.5365], ["C", 0.0, 0.1667, 0.5365], ["Si", 0.1667, 0.5, 0.4946], ["Si", 0.3333, 0.8333, 0.4946], ["Si", 0.1667, 1.0, 0.4946], ["Si", 0.3333, 0.3333, 0.4946], ["Si", 0.5, 0.6667, 0.4946], ["Si", 0.5, 0.1667, 0.4946], ["Si", 0.6667, 0.5, 0.4946], ["Si", 0.8333, 0.8333, 0.4946], ["Si", 0.6667, 1.0, 0.4946], ["Si", 0.8333, 0.3333, 0.4946], ["Si", 0.0, 0.6667, 0.4946], ["Si", 0.0, 0.1667, 0.4946], ["C", 0.1667, 0.6667, 0.4807], ["C", 0.3333, 0.0, 0.4807], ["C", 0.1667, 0.1667, 0.4807], ["C", 0.3333, 0.5, 0.4807], ["C", 0.5, 0.8333, 0.4807], ["C", 0.5, 0.3333, 0.4807], ["C", 0.6667, 0.6667, 0.4807], ["C", 0.8333, 0.0, 0.4807], ["C", 0.6667, 0.1667, 0.4807], ["C", 0.8333, 0.5, 0.4807], ["C", 0.0, 0.8333, 0.4807], ["C", 0.0, 0.3333, 0.4807], ["Si", 0.1667, 0.6667, 0.439], ["Si", 0.3333, 0.0, 0.439], ["Si", 0.1667, 0.1667, 0.439], ["Si", 0.3333, 0.5, 0.439], ["Si", 0.5, 0.8333, 0.439], ["Si", 0.5, 0.3333, 0.439], ["Si", 0.6667, 0.6667, 0.439], ["Si", 0.8333, 0.0, 0.439], ["Si", 0.6667, 0.1667, 0.439], ["Si", 0.8333, 0.5, 0.439], ["Si", 0.0, 0.8333, 0.439], ["Si", 0.0, 0.3333, 0.439], ["C", 1.0, 0.5, 0.4252], ["C", 0.1667, 0.8333, 0.4252], ["C", 0.0, 0.0, 0.4252], ["C", 0.1667, 0.3333, 0.4252], ["C", 0.3333, 0.6667, 0.4252], ["C", 0.3333, 0.1667, 0.4252], ["C", 0.5, 0.5, 0.4252], ["C", 0.6667, 0.8333, 0.4252], ["C", 0.5, 1.0, 0.4252], ["C", 0.6667, 0.3333, 0.4252], ["C", 0.8333, 0.6667, 0.4252], ["C", 0.8333, 0.1667, 0.4252], ["Si", 1.0, 0.5, 0.3833], ["Si", 0.1667, 0.8333, 0.3833], ["Si", 0.0, 0.0, 0.3833], ["Si", 0.1667, 0.3333, 0.3833], ["Si", 0.3333, 0.6667, 0.3833], ["Si", 0.3333, 0.1667, 0.3833], ["Si", 0.5, 0.5, 0.3833], ["Si", 0.6667, 0.8333, 0.3833], ["Si", 0.5, 1.0, 0.3833], ["Si", 0.6667, 0.3333, 0.3833], ["Si", 0.8333, 0.6667, 0.3833], ["Si", 0.8333, 0.1667, 0.3833], ["C", 0.1667, 0.6667, 0.3693], ["C", 0.3333, 0.0, 0.3693], ["C", 0.1667, 0.1667, 0.3693], ["C", 0.3333, 0.5, 0.3693], ["C", 0.5, 0.8333, 0.3693], ["C", 0.5, 0.3333, 0.3693], ["C", 0.6667, 0.6667, 0.3693], ["C", 0.8333, 0.0, 0.3693], ["C", 0.6667, 0.1667, 0.3693], ["C", 0.8333, 0.5, 0.3693], ["C", 0.0, 0.8333, 0.3693], ["C", 0.0, 0.3333, 0.3693], ["H", 0.1667, 0.6667, 0.3457], ["H", 0.3333, 0.0, 0.3457], ["H", 0.1667, 0.1667, 0.3457], ["H", 0.3333, 0.5, 0.3457], ["H", 0.5, 0.8333, 0.3457], ["H", 0.5, 0.3333, 0.3457], ["H", 0.6667, 0.6667, 0.3457], ["H", 0.8333, 0.0, 0.3457], ["H", 0.6667, 0.1667, 0.3457], ["H", 0.8333, 0.5, 0.3457], ["H", 0.0, 0.8333, 0.3457], ["H", 0.0, 0.3333, 0.3457], ["Si", 0.9993, 0.4956, 0.9982], ["Si", 0.1666, 0.8347, 0.0], ["Si", 0.0002, 0.0045, 0.0001], ["Si", 0.166, 0.3375, 0.9996], ["Si", 0.338, 0.6676, 0.9991], ["Si", 0.3304, 0.1711, 0.0002], ["Si", 0.5044, 0.5027, 0.9988], ["Si", 0.672, 0.8392, 0.9989], ["Si", 0.4953, 0.9991, 0.9987], ["Si", 0.6657, 0.3379, 0.9984], ["Si", 0.8381, 0.6715, 0.0009], ["Si", 0.8318, 0.1665, 0.0007], ["C", 0.1667, 0.6659, 0.0123], ["C", 0.3323, 0.0027, 0.0135], ["C", 0.166, 0.1712, 0.014], ["C", 0.3364, 0.5009, 0.0133], ["C", 0.5026, 0.837, 0.0132], ["C", 0.5001, 0.3355, 0.0136], ["C", 0.6685, 0.6701, 0.0133], ["C", 0.8336, 0.0015, 0.0148], ["C", 0.6627, 0.168, 0.0123], ["C", 0.8352, 0.5006, 0.013], ["C", 0.0036, 0.8383, 0.0143], ["C", 0.9994, 0.3339, 0.0144], ["Si", 0.1663, 0.666, 0.0549], ["Si", 0.3333, 0.0005, 0.0555], ["Si", 0.1664, 0.1677, 0.0556], ["Si", 0.3341, 0.5, 0.0552], ["Si", 0.5008, 0.8343, 0.0552], ["Si", 0.5001, 0.3338, 0.0554], ["Si", 0.6666, 0.6673, 0.0553], ["Si", 0.8332, 0.9999, 0.0558], ["Si", 0.6654, 0.1668, 0.0549], ["Si", 0.8338, 0.4996, 0.0552], ["Si", 0.0008, 0.8344, 0.0558], ["Si", 0.0001, 0.3336, 0.0557], ["C", 0.1667, 0.5, 0.0695], ["C", 0.3333, 0.8333, 0.0695], ["C", 0.1667, 1.0, 0.0695], ["C", 0.3333, 0.3333, 0.0695], ["C", 0.5, 0.6667, 0.0695], ["C", 0.5, 0.1667, 0.0695], ["C", 0.6667, 0.5, 0.0695], ["C", 0.8333, 0.8333, 0.0695], ["C", 0.6667, 1.0, 0.0695], ["C", 0.8333, 0.3333, 0.0695], ["C", 0.0, 0.6667, 0.0695], ["C", 0.0, 0.1667, 0.0695], ["Si", 0.1667, 0.5, 0.1114], ["Si", 0.3333, 0.8333, 0.1114], ["Si", 0.1667, 1.0, 0.1114], ["Si", 0.3333, 0.3333, 0.1114], ["Si", 0.5, 0.6667, 0.1114], ["Si", 0.5, 0.1667, 0.1114], ["Si", 0.6667, 0.5, 0.1114], ["Si", 0.8333, 0.8333, 0.1114], ["Si", 0.6667, 1.0, 0.1114], ["Si", 0.8333, 0.3333, 0.1114], ["Si", 0.0, 0.6667, 0.1114], ["Si", 0.0, 0.1667, 0.1114], ["C", 0.1667, 0.6667, 0.1253], ["C", 0.3333, 0.0, 0.1253], ["C", 0.1667, 0.1667, 0.1253], ["C", 0.3333, 0.5, 0.1253], ["C", 0.5, 0.8333, 0.1253], ["C", 0.5, 0.3333, 0.1253], ["C", 0.6667, 0.6667, 0.1253], ["C", 0.8333, 0.0, 0.1253], ["C", 0.6667, 0.1667, 0.1253], ["C", 0.8333, 0.5, 0.1253], ["C", 0.0, 0.8333, 0.1253], ["C", 0.0, 0.3333, 0.1253], ["Si", 0.1667, 0.6667, 0.167], ["Si", 0.3333, 0.0, 0.167], ["Si", 0.1667, 0.1667, 0.167], ["Si", 0.3333, 0.5, 0.167], ["Si", 0.5, 0.8333, 0.167], ["Si", 0.5, 0.3333, 0.167], ["Si", 0.6667, 0.6667, 0.167], ["Si", 0.8333, 0.0, 0.167], ["Si", 0.6667, 0.1667, 0.167], ["Si", 0.8333, 0.5, 0.167], ["Si", 0.0, 0.8333, 0.167], ["Si", 0.0, 0.3333, 0.167], ["C", 1.0, 0.5, 0.1808], ["C", 0.1667, 0.8333, 0.1808], ["C", 0.0, 0.0, 0.1808], ["C", 0.1667, 0.3333, 0.1808], ["C", 0.3333, 0.6667, 0.1808], ["C", 0.3333, 0.1667, 0.1808], ["C", 0.5, 0.5, 0.1808], ["C", 0.6667, 0.8333, 0.1808], ["C", 0.5, 1.0, 0.1808], ["C", 0.6667, 0.3333, 0.1808], ["C", 0.8333, 0.6667, 0.1808], ["C", 0.8333, 0.1667, 0.1808], ["Si", 1.0, 0.5, 0.2227], ["Si", 0.1667, 0.8333, 0.2227], ["Si", 0.0, 0.0, 0.2227], ["Si", 0.1667, 0.3333, 0.2227], ["Si", 0.3333, 0.6667, 0.2227], ["Si", 0.3333, 0.1667, 0.2227], ["Si", 0.5, 0.5, 0.2227], ["Si", 0.6667, 0.8333, 0.2227], ["Si", 0.5, 1.0, 0.2227], ["Si", 0.6667, 0.3333, 0.2227], ["Si", 0.8333, 0.6667, 0.2227], ["Si", 0.8333, 0.1667, 0.2227], ["C", 0.1667, 0.6667, 0.2367], ["C", 0.3333, 0.0, 0.2367], ["C", 0.1667, 0.1667, 0.2367], ["C", 0.3333, 0.5, 0.2367], ["C", 0.5, 0.8333, 0.2367], ["C", 0.5, 0.3333, 0.2367], ["C", 0.6667, 0.6667, 0.2367], ["C", 0.8333, 0.0, 0.2367], ["C", 0.6667, 0.1667, 0.2367], ["C", 0.8333, 0.5, 0.2367], ["C", 0.0, 0.8333, 0.2367], ["C", 0.0, 0.3333, 0.2367], ["H", 0.1667, 0.6667, 0.2603], ["H", 0.3333, 0.0, 0.2603], ["H", 0.1667, 0.1667, 0.2603], ["H", 0.3333, 0.5, 0.2603], ["H", 0.5, 0.8333, 0.2603], ["H", 0.5, 0.3333, 0.2603], ["H", 0.6667, 0.6667, 0.2603], ["H", 0.8333, 0.0, 0.2603], ["H", 0.6667, 0.1667, 0.2603], ["H", 0.8333, 0.5, 0.2603], ["H", 0.0, 0.8333, 0.2603], ["H", 0.0, 0.3333, 0.2603], ["O", 0.0741, 0.6176, 0.723], ["O", 0.027, 0.3713, 0.8617], ["Si", 0.9222, 0.4947, 0.8018], ["O", 0.5229, 0.5032, 0.9624], ["O", 0.9348, 0.4441, 0.7687], ["Si", 0.2933, 0.0381, 0.8137], ["O", 0.319, 0.1764, 0.9645], ["Si", 0.5042, 0.984, 0.7091], ["O", 0.1678, 0.2434, 0.6949], ["O", 0.616, 0.7561, 0.8254], ["O", 0.0781, 0.6152, 0.814], ["O", 0.4918, 0.8238, 0.7039], ["O", 0.6319, 0.1136, 0.6891], ["O", 0.806, 0.1614, 0.6433], ["Si", 0.6511, 0.1546, 0.6548], ["O", 0.9998, 0.473, 0.9616], ["O", 0.6415, 0.8202, 0.6406], ["O", 0.6659, 0.3051, 0.6423], ["O", 0.3804, 0.0268, 0.7851], ["O", 0.5375, 0.9293, 0.8528], ["Si", 0.4315, 0.4325, 0.7642], ["O", 0.0481, 0.6921, 0.907], ["Zr", 0.5066, 0.7674, 0.931], ["O", 0.0445, 0.5042, 0.639], ["O", 0.6847, 0.8522, 0.9624], ["O", 0.7448, 0.1843, 0.8677], ["Si", 0.8677, 0.3363, 0.8543], ["O", 0.5913, 0.4452, 0.8455], ["Si", 0.456, 0.9439, 0.7704], ["Si", 0.4303, 0.3518, 0.8329], ["O", 0.9843, 0.2519, 0.9183], ["Zr", 0.1531, 0.2975, 0.878], ["O", 0.1616, 0.5133, 0.9147], ["O", 0.483, 0.6439, 0.9024], ["O", 0.8179, 0.6851, 0.643], ["Si", 0.1567, 0.2626, 0.7306], ["O", 0.8917, 0.9228, 0.8139], ["O", 0.2117, 0.6015, 0.685], ["O", 0.4285, 0.3948, 0.7982], ["O", 0.3256, 0.3859, 0.8522], ["O", 0.1759, 0.8416, 0.9633], ["Si", 0.5966, 0.4334, 0.9402], ["Si", 0.5208, 0.8355, 0.8232], ["O", 0.3405, 0.7917, 0.7548], ["O", 0.4661, 0.9801, 0.9618], ["O", 0.8104, 0.5517, 0.8084], ["Zr", 0.9329, 0.125, 0.6815], ["O", 0.3392, 0.6645, 0.6376], ["Si", 0.0666, 0.3923, 0.9408], ["Si", 0.9348, 0.4754, 0.7071], ["O", 0.3533, 0.667, 0.964], ["O", 0.1743, 0.8181, 0.6432], ["Si", 0.6458, 0.4587, 0.7173], ["O", 0.9933, 0.0561, 0.6442], ["Si", 0.2154, 0.7273, 0.8336], ["Zr", 0.3739, 0.3529, 0.6725], ["O", 0.075, 0.1316, 0.8503], ["Zr", 0.3018, 0.6224, 0.7302], ["O", 0.715, 0.6211, 0.6973], ["Si", 0.3188, 0.1813, 0.9284], ["Si", 0.1963, 0.533, 0.6531], ["Si", 0.7613, 0.5459, 0.8435], ["O", 0.2336, 0.8881, 0.8321], ["Zr", 0.8675, 0.0396, 0.9355], ["O", 0.9235, 0.5665, 0.6778], ["O", 0.5563, 0.0431, 0.7424], ["O", 0.3355, 0.196, 0.6426], ["O", 0.3234, 0.8011, 0.9181], ["O", 0.9852, 0.1392, 0.7351], ["O", 0.8556, 0.6825, 0.9658], ["O", 0.5225, 0.3414, 0.6961], ["O", 0.7775, 0.4294, 0.7219], ["O", 0.4128, 0.5707, 0.7575], ["Si", 0.3176, 0.9173, 0.9419], ["O", 0.8587, 0.3322, 0.8171], ["O", 0.0216, 0.1989, 0.7969], ["O", 0.3512, 0.7262, 0.8176], ["O", 0.6602, 0.3548, 0.9624], ["O", 0.5711, 0.9375, 0.7932], ["O", 0.1998, 0.1995, 0.9109], ["O", 0.4178, 0.5484, 0.6955], ["O", 0.1927, 0.3788, 0.6431], ["O", 0.3922, 0.1823, 0.8329], ["O", 0.4761, 0.311, 0.9189], ["O", 0.9361, 0.3284, 0.6978], ["O", 0.8296, 0.1613, 0.9654], ["O", 0.7823, 0.9353, 0.6916], ["Si", 0.7774, 0.8337, 0.8402], ["Zr", 0.946, 0.2652, 0.7667], ["O", 0.81, 0.7108, 0.8537], ["O", 0.2128, 0.6764, 0.8669], ["O", 0.1601, 0.3504, 0.9634], ["O", 0.5846, 0.4706, 0.7486], ["O", 0.6609, 0.9779, 0.9093], ["Si", 0.864, 0.6798, 0.6767], ["Si", 0.6797, 0.0131, 0.8743], ["Si", 0.1788, 0.6641, 0.9017], ["O", 0.3028, 0.2874, 0.7463], ["O", 0.1385, 0.4001, 0.7427], ["O", 0.9957, 0.0115, 0.9645], ["O", 0.5026, 0.5067, 0.6419], ["O", 0.307, 0.0276, 0.9195], ["O", 0.8835, 0.8913, 0.9113], ["Si", 0.0392, 0.0785, 0.8168], ["O", 0.1621, 0.0565, 0.8005], ["O", 0.8405, 0.4722, 0.8615], ["O", 0.9983, 0.8267, 0.689], ["Zr", 0.895, 0.7247, 0.9239], ["Zr", 0.1603, 0.7821, 0.6871], ["Zr", 0.5985, 0.7407, 0.6806], ["O", 0.3431, 0.9513, 0.7004], ["O", 0.711, 0.546, 0.9169], ["O", 0.5153, 0.0159, 0.6394], ["O", 0.7871, 0.9574, 0.8621]]}, "structure_after_r2scan": {"lattice_angstrom": [[9.228, 5.328, 0.0], [-9.228, 5.328, 0.0], [0.0, 0.0, 45.222]], "sites_fractional": [["Si", 0.0044, 0.5005, 0.6045], ["Si", 0.1671, 0.8301, 0.608], ["Si", 0.9992, 0.0039, 0.6081], ["Si", 0.1705, 0.3377, 0.6055], ["Si", 0.3366, 0.6686, 0.6027], ["Si", 0.3341, 0.1692, 0.6071], ["Si", 0.5026, 0.5026, 0.6064], ["Si", 0.6627, 0.8309, 0.6049], ["Si", 0.4987, 0.999, 0.6038], ["Si", 0.6669, 0.3288, 0.6066], ["Si", 0.8323, 0.6688, 0.6072], ["Si", 0.8309, 0.163, 0.6057], ["C", 0.1678, 0.6678, 0.5909], ["C", 0.331, 0.9999, 0.5931], ["C", 0.1668, 0.1685, 0.5932], ["C", 0.336, 0.5002, 0.591], ["C", 0.4999, 0.8346, 0.5905], ["C", 0.5029, 0.3346, 0.5931], ["C", 0.6677, 0.6666, 0.5919], ["C", 0.8322, 0.9988, 0.5926], ["C", 0.668, 0.1662, 0.5911], ["C", 0.8341, 0.5004, 0.5942], ["C", 0.001, 0.8355, 0.5945], ["C", 0.9989, 0.3297, 0.5924], ["Si", 0.1668, 0.6675, 0.5498], ["Si", 0.3321, 0.9997, 0.5508], ["Si", 0.1665, 0.1669, 0.5508], ["Si", 0.3339, 0.4994, 0.5497], ["Si", 0.4999, 0.8335, 0.5494], ["Si", 0.5007, 0.3336, 0.5508], ["Si", 0.6669, 0.6664, 0.5503], ["Si", 0.8333, 0.9998, 0.5505], ["Si", 0.6672, 0.1667, 0.5498], ["Si", 0.8331, 0.5001, 0.5509], ["Si", 0.0003, 0.834, 0.5514], ["Si", 0.9996, 0.3319, 0.5502], ["C", 0.1667, 0.5, 0.5365], ["C", 0.3333, 0.8333, 0.5365], ["C", 0.1667, 1.0, 0.5365], ["C", 0.3333, 0.3333, 0.5365], ["C", 0.5, 0.6667, 0.5365], ["C", 0.5, 0.1667, 0.5365], ["C", 0.6667, 0.5, 0.5365], ["C", 0.8333, 0.8333, 0.5365], ["C", 0.6667, 1.0, 0.5365], ["C", 0.8333, 0.3333, 0.5365], ["C", 0.0, 0.6667, 0.5365], ["C", 0.0, 0.1667, 0.5365], ["Si", 0.1667, 0.5, 0.4946], ["Si", 0.3333, 0.8333, 0.4946], ["Si", 0.1667, 1.0, 0.4946], ["Si", 0.3333, 0.3333, 0.4946], ["Si", 0.5, 0.6667, 0.4946], ["Si", 0.5, 0.1667, 0.4946], ["Si", 0.6667, 0.5, 0.4946], ["Si", 0.8333, 0.8333, 0.4946], ["Si", 0.6667, 1.0, 0.4946], ["Si", 0.8333, 0.3333, 0.4946], ["Si", 0.0, 0.6667, 0.4946], ["Si", 0.0, 0.1667, 0.4946], ["C", 0.1667, 0.6667, 0.4807], ["C", 0.3333, 0.0, 0.4807], ["C", 0.1667, 0.1667, 0.4807], ["C", 0.3333, 0.5, 0.4807], ["C", 0.5, 0.8333, 0.4807], ["C", 0.5, 0.3333, 0.4807], ["C", 0.6667, 0.6667, 0.4807], ["C", 0.8333, 0.0, 0.4807], ["C", 0.6667, 0.1667, 0.4807], ["C", 0.8333, 0.5, 0.4807], ["C", 0.0, 0.8333, 0.4807], ["C", 0.0, 0.3333, 0.4807], ["Si", 0.1667, 0.6667, 0.439], ["Si", 0.3333, 0.0, 0.439], ["Si", 0.1667, 0.1667, 0.439], ["Si", 0.3333, 0.5, 0.439], ["Si", 0.5, 0.8333, 0.439], ["Si", 0.5, 0.3333, 0.439], ["Si", 0.6667, 0.6667, 0.439], ["Si", 0.8333, 0.0, 0.439], ["Si", 0.6667, 0.1667, 0.439], ["Si", 0.8333, 0.5, 0.439], ["Si", 0.0, 0.8333, 0.439], ["Si", 0.0, 0.3333, 0.439], ["C", 1.0, 0.5, 0.4252], ["C", 0.1667, 0.8333, 0.4252], ["C", 0.0, 0.0, 0.4252], ["C", 0.1667, 0.3333, 0.4252], ["C", 0.3333, 0.6667, 0.4252], ["C", 0.3333, 0.1667, 0.4252], ["C", 0.5, 0.5, 0.4252], ["C", 0.6667, 0.8333, 0.4252], ["C", 0.5, 1.0, 0.4252], ["C", 0.6667, 0.3333, 0.4252], ["C", 0.8333, 0.6667, 0.4252], ["C", 0.8333, 0.1667, 0.4252], ["Si", 1.0, 0.5, 0.3833], ["Si", 0.1667, 0.8333, 0.3833], ["Si", 0.0, 0.0, 0.3833], ["Si", 0.1667, 0.3333, 0.3833], ["Si", 0.3333, 0.6667, 0.3833], ["Si", 0.3333, 0.1667, 0.3833], ["Si", 0.5, 0.5, 0.3833], ["Si", 0.6667, 0.8333, 0.3833], ["Si", 0.5, 1.0, 0.3833], ["Si", 0.6667, 0.3333, 0.3833], ["Si", 0.8333, 0.6667, 0.3833], ["Si", 0.8333, 0.1667, 0.3833], ["C", 0.1667, 0.6667, 0.3693], ["C", 0.3333, 0.0, 0.3693], ["C", 0.1667, 0.1667, 0.3693], ["C", 0.3333, 0.5, 0.3693], ["C", 0.5, 0.8333, 0.3693], ["C", 0.5, 0.3333, 0.3693], ["C", 0.6667, 0.6667, 0.3693], ["C", 0.8333, 0.0, 0.3693], ["C", 0.6667, 0.1667, 0.3693], ["C", 0.8333, 0.5, 0.3693], ["C", 0.0, 0.8333, 0.3693], ["C", 0.0, 0.3333, 0.3693], ["H", 0.1667, 0.6667, 0.3457], ["H", 0.3333, 0.0, 0.3457], ["H", 0.1667, 0.1667, 0.3457], ["H", 0.3333, 0.5, 0.3457], ["H", 0.5, 0.8333, 0.3457], ["H", 0.5, 0.3333, 0.3457], ["H", 0.6667, 0.6667, 0.3457], ["H", 0.8333, 0.0, 0.3457], ["H", 0.6667, 0.1667, 0.3457], ["H", 0.8333, 0.5, 0.3457], ["H", 0.0, 0.8333, 0.3457], ["H", 0.0, 0.3333, 0.3457], ["Si", 0.9975, 0.492, 0.9986], ["Si", 0.1657, 0.8319, 0.0002], ["Si", 0.9984, 0.0016, 0.0008], ["Si", 0.1647, 0.3343, 0.0002], ["Si", 0.3354, 0.6643, 0.9998], ["Si", 0.3277, 0.167, 0.0003], ["Si", 0.5023, 0.4999, 0.9995], ["Si", 0.6693, 0.8354, 0.9998], ["Si", 0.494, 0.9962, 0.9993], ["Si", 0.663, 0.3346, 0.9988], ["Si", 0.8366, 0.6689, 0.001], ["Si", 0.8296, 0.1635, 0.001], ["C", 0.1647, 0.6631, 0.0126], ["C", 0.3311, 0.0003, 0.0136], ["C", 0.1646, 0.1682, 0.0142], ["C", 0.3347, 0.4982, 0.0137], ["C", 0.5007, 0.8341, 0.0136], ["C", 0.4974, 0.332, 0.0137], ["C", 0.6672, 0.6671, 0.0136], ["C", 0.8318, 0.9988, 0.0151], ["C", 0.6614, 0.1659, 0.0124], ["C", 0.8334, 0.498, 0.0129], ["C", 0.0024, 0.8355, 0.0143], ["C", 0.9977, 0.3307, 0.0146], ["Si", 0.1658, 0.6654, 0.055], ["Si", 0.3331, 0.0002, 0.0554], ["Si", 0.1662, 0.1672, 0.0557], ["Si", 0.3338, 0.4994, 0.0554], ["Si", 0.5005, 0.8338, 0.0553], ["Si", 0.4994, 0.333, 0.0554], ["Si", 0.6665, 0.6669, 0.0554], ["Si", 0.8329, 0.9995, 0.056], ["Si", 0.6651, 0.1663, 0.055], ["Si", 0.8335, 0.4991, 0.0551], ["Si", 0.0007, 0.8339, 0.0557], ["Si", 0.9997, 0.3329, 0.0557], ["C", 0.1667, 0.5, 0.0695], ["C", 0.3333, 0.8333, 0.0695], ["C", 0.1667, 1.0, 0.0695], ["C", 0.3333, 0.3333, 0.0695], ["C", 0.5, 0.6667, 0.0695], ["C", 0.5, 0.1667, 0.0695], ["C", 0.6667, 0.5, 0.0695], ["C", 0.8333, 0.8333, 0.0695], ["C", 0.6667, 1.0, 0.0695], ["C", 0.8333, 0.3333, 0.0695], ["C", 0.0, 0.6667, 0.0695], ["C", 0.0, 0.1667, 0.0695], ["Si", 0.1667, 0.5, 0.1114], ["Si", 0.3333, 0.8333, 0.1114], ["Si", 0.1667, 1.0, 0.1114], ["Si", 0.3333, 0.3333, 0.1114], ["Si", 0.5, 0.6667, 0.1114], ["Si", 0.5, 0.1667, 0.1114], ["Si", 0.6667, 0.5, 0.1114], ["Si", 0.8333, 0.8333, 0.1114], ["Si", 0.6667, 1.0, 0.1114], ["Si", 0.8333, 0.3333, 0.1114], ["Si", 0.0, 0.6667, 0.1114], ["Si", 0.0, 0.1667, 0.1114], ["C", 0.1667, 0.6667, 0.1253], ["C", 0.3333, 0.0, 0.1253], ["C", 0.1667, 0.1667, 0.1253], ["C", 0.3333, 0.5, 0.1253], ["C", 0.5, 0.8333, 0.1253], ["C", 0.5, 0.3333, 0.1253], ["C", 0.6667, 0.6667, 0.1253], ["C", 0.8333, 0.0, 0.1253], ["C", 0.6667, 0.1667, 0.1253], ["C", 0.8333, 0.5, 0.1253], ["C", 0.0, 0.8333, 0.1253], ["C", 0.0, 0.3333, 0.1253], ["Si", 0.1667, 0.6667, 0.167], ["Si", 0.3333, 0.0, 0.167], ["Si", 0.1667, 0.1667, 0.167], ["Si", 0.3333, 0.5, 0.167], ["Si", 0.5, 0.8333, 0.167], ["Si", 0.5, 0.3333, 0.167], ["Si", 0.6667, 0.6667, 0.167], ["Si", 0.8333, 0.0, 0.167], ["Si", 0.6667, 0.1667, 0.167], ["Si", 0.8333, 0.5, 0.167], ["Si", 0.0, 0.8333, 0.167], ["Si", 0.0, 0.3333, 0.167], ["C", 1.0, 0.5, 0.1808], ["C", 0.1667, 0.8333, 0.1808], ["C", 0.0, 0.0, 0.1808], ["C", 0.1667, 0.3333, 0.1808], ["C", 0.3333, 0.6667, 0.1808], ["C", 0.3333, 0.1667, 0.1808], ["C", 0.5, 0.5, 0.1808], ["C", 0.6667, 0.8333, 0.1808], ["C", 0.5, 1.0, 0.1808], ["C", 0.6667, 0.3333, 0.1808], ["C", 0.8333, 0.6667, 0.1808], ["C", 0.8333, 0.1667, 0.1808], ["Si", 1.0, 0.5, 0.2227], ["Si", 0.1667, 0.8333, 0.2227], ["Si", 0.0, 0.0, 0.2227], ["Si", 0.1667, 0.3333, 0.2227], ["Si", 0.3333, 0.6667, 0.2227], ["Si", 0.3333, 0.1667, 0.2227], ["Si", 0.5, 0.5, 0.2227], ["Si", 0.6667, 0.8333, 0.2227], ["Si", 0.5, 1.0, 0.2227], ["Si", 0.6667, 0.3333, 0.2227], ["Si", 0.8333, 0.6667, 0.2227], ["Si", 0.8333, 0.1667, 0.2227], ["C", 0.1667, 0.6667, 0.2367], ["C", 0.3333, 0.0, 0.2367], ["C", 0.1667, 0.1667, 0.2367], ["C", 0.3333, 0.5, 0.2367], ["C", 0.5, 0.8333, 0.2367], ["C", 0.5, 0.3333, 0.2367], ["C", 0.6667, 0.6667, 0.2367], ["C", 0.8333, 0.0, 0.2367], ["C", 0.6667, 0.1667, 0.2367], ["C", 0.8333, 0.5, 0.2367], ["C", 0.0, 0.8333, 0.2367], ["C", 0.0, 0.3333, 0.2367], ["H", 0.1667, 0.6667, 0.2603], ["H", 0.3333, 0.0, 0.2603], ["H", 0.1667, 0.1667, 0.2603], ["H", 0.3333, 0.5, 0.2603], ["H", 0.5, 0.8333, 0.2603], ["H", 0.5, 0.3333, 0.2603], ["H", 0.6667, 0.6667, 0.2603], ["H", 0.8333, 0.0, 0.2603], ["H", 0.6667, 0.1667, 0.2603], ["H", 0.8333, 0.5, 0.2603], ["H", 0.0, 0.8333, 0.2603], ["H", 0.0, 0.3333, 0.2603], ["O", 0.073, 0.6151, 0.7265], ["O", 0.0116, 0.3571, 0.8647], ["Si", 0.9049, 0.462, 0.8034], ["O", 0.5207, 0.5017, 0.963], ["O", 0.9203, 0.4153, 0.7698], ["Si", 0.2663, 0.0123, 0.8121], ["O", 0.3113, 0.1673, 0.9644], ["Si", 0.4968, 0.9693, 0.7093], ["O", 0.1715, 0.2267, 0.6923], ["O", 0.5932, 0.7286, 0.825], ["O", 0.0602, 0.5843, 0.8151], ["O", 0.4812, 0.8087, 0.7031], ["O", 0.6279, 0.0997, 0.6896], ["O", 0.8077, 0.1527, 0.6443], ["Si", 0.6517, 0.1461, 0.6555], ["O", 0.9958, 0.4642, 0.9621], ["O", 0.6412, 0.8193, 0.6402], ["O", 0.6662, 0.2972, 0.6431], ["O", 0.3667, 0.0099, 0.7848], ["O", 0.521, 0.904, 0.8537], ["Si", 0.4041, 0.4111, 0.7659], ["O", 0.0454, 0.6839, 0.9082], ["Zr", 0.5014, 0.7496, 0.932], ["O", 0.0363, 0.5006, 0.6398], ["O", 0.6805, 0.8454, 0.9632], ["O", 0.7327, 0.1577, 0.8692], ["Si", 0.8503, 0.3132, 0.8564], ["O", 0.5689, 0.411, 0.8448], ["Si", 0.4461, 0.9293, 0.7708], ["Si", 0.4053, 0.3223, 0.8338], ["O", 0.9818, 0.2424, 0.9192], ["Zr", 0.1262, 0.2635, 0.8769], ["O", 0.1597, 0.5071, 0.9158], ["O", 0.4843, 0.6297, 0.903], ["O", 0.8177, 0.6701, 0.6436], ["Si", 0.1502, 0.2402, 0.7278], ["O", 0.8688, 0.8877, 0.8126], ["O", 0.194, 0.5839, 0.6859], ["O", 0.4002, 0.3656, 0.7991], ["O", 0.3075, 0.3614, 0.8541], ["O", 0.1772, 0.8373, 0.9634], ["Si", 0.589, 0.427, 0.9406], ["Si", 0.5027, 0.8129, 0.8236], ["O", 0.3334, 0.7788, 0.7545], ["O", 0.4652, 0.9746, 0.9623], ["O", 0.7922, 0.5193, 0.809], ["Zr", 0.9237, 0.0759, 0.6807], ["O", 0.3335, 0.6573, 0.6391], ["Si", 0.0646, 0.3851, 0.9413], ["Si", 0.9186, 0.4759, 0.7153], ["O", 0.3484, 0.6602, 0.9647], ["O", 0.1681, 0.8116, 0.6439], ["Si", 0.6319, 0.4622, 0.7199], ["O", 0.9916, 0.0255, 0.6439], ["Si", 0.1969, 0.7045, 0.8336], ["Zr", 0.3745, 0.3423, 0.6728], ["O", 0.0464, 0.1207, 0.8437], ["Zr", 0.2849, 0.6039, 0.7313], ["O", 0.6998, 0.6134, 0.6969], ["Si", 0.3114, 0.1706, 0.9284], ["Si", 0.1866, 0.5238, 0.6536], ["Si", 0.739, 0.5145, 0.8437], ["O", 0.2067, 0.8614, 0.83], ["Zr", 0.8596, 0.0287, 0.9369], ["O", 0.9075, 0.5484, 0.6825], ["O", 0.5512, 0.027, 0.7428], ["O", 0.3367, 0.1893, 0.6427], ["O", 0.3219, 0.7918, 0.9184], ["O", 0.9792, 0.1093, 0.7278], ["O", 0.8546, 0.6811, 0.9658], ["O", 0.5209, 0.3349, 0.6982], ["O", 0.7733, 0.4605, 0.7302], ["O", 0.375, 0.5444, 0.7613], ["Si", 0.3186, 0.91, 0.942], ["O", 0.8408, 0.3055, 0.8198], ["O", 0.9706, 0.1477, 0.7876], ["O", 0.3335, 0.7062, 0.8174], ["O", 0.6523, 0.3485, 0.9627], ["O", 0.5559, 0.9197, 0.7942], ["O", 0.1865, 0.1761, 0.9098], ["O", 0.4028, 0.5297, 0.6964], ["O", 0.1855, 0.3721, 0.6432], ["O", 0.3584, 0.1508, 0.8332], ["O", 0.4644, 0.308, 0.9195], ["O", 0.8947, 0.3141, 0.7123], ["O", 0.8244, 0.1541, 0.9657], ["O", 0.766, 0.898, 0.6913], ["Si", 0.7557, 0.8034, 0.8392], ["Zr", 0.9155, 0.2387, 0.7569], ["O", 0.7856, 0.6798, 0.8532], ["O", 0.203, 0.6642, 0.8672], ["O", 0.159, 0.345, 0.9639], ["O", 0.56, 0.4714, 0.7498], ["O", 0.6503, 0.9567, 0.9098], ["Si", 0.8528, 0.6649, 0.678], ["Si", 0.6651, 0.9856, 0.8747], ["Si", 0.1753, 0.6554, 0.9023], ["O", 0.2888, 0.2645, 0.7464], ["O", 0.126, 0.3729, 0.7393], ["O", 0.9918, 0.0078, 0.9651], ["O", 0.501, 0.5088, 0.643], ["O", 0.3113, 0.0223, 0.9196], ["O", 0.8789, 0.8835, 0.9116], ["Si", 0.0072, 0.0506, 0.8113], ["O", 0.1377, 0.0309, 0.7974], ["O", 0.816, 0.4446, 0.8636], ["O", 0.9885, 0.8128, 0.6903], ["Zr", 0.8894, 0.7152, 0.9238], ["Zr", 0.1533, 0.7721, 0.6879], ["Zr", 0.5734, 0.7156, 0.678], ["O", 0.3366, 0.9417, 0.7009], ["O", 0.7064, 0.5366, 0.9174], ["O", 0.5148, 0.0098, 0.6398], ["O", 0.7688, 0.927, 0.8616]]}, "definitions": "The barrier for holes is the channel's valence edge less the insulator's, and that for electrons is the insulator's conduction edge less the channel's. By our own rule, the glass's valence edge passes over one filled level for every 20 anions, which in oxides usually puts it 0.2 to 0.7 eV under the highest, and with nitrogen can put it further. Its conduction edge passes over up to as many empty levels that are spread over fewer than ten atoms.", "run_times": ["r²SCAN and HSE06 on the channel's crystal (8 atoms): 8 s on 16 vCPUs (Intel Xeon).", "melt, quench and vibrations of the glass with PET-MAD, 6 runs (111 atoms): 1,100 to 2,789 s each on 4 vCPUs (AMD EPYC, Intel Xeon).", "r²SCAN relaxation of the glass in the DFT code, 6 runs (111 atoms): 137 to 367 s each on 16 vCPUs (AMD EPYC, Intel Xeon).", "levels of the glass in the DFT code, once with HSE06 and twice with dielectric-dependent PBE0, 6 runs (111 atoms): 236 to 490 s each on 16 vCPUs (AMD EPYC, Intel Xeon).", "melt and quench of the insulator on the channel with PET-MAD, 10 runs (282 atoms): 1,177 to 1,919 s each on 16 vCPUs (AMD EPYC).", "r²SCAN relaxation of the stack in the DFT code, 10 runs (378 atoms): 155 to 318 s each on 16 vCPUs (AMD EPYC, Intel Xeon)."]}